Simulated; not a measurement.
{"formula": "KCuPuSe2S", "space_group": "P2_1/m", "property": "magnetic ground state among collinear orders", "method": {"name": "r²SCAN+rVV10", "program": "dft", "known_error": "On compounds of Ce, Yb and the actinides in our tests, it told rightly whether a magnet has a net moment or is an antiferromagnet in 29 of 41, and gave moments to 30 of 43 that have no magnetic order."}, "notes": ["The moments are spins alone, and a site's is that within a sphere whose radius is about 0.4 of its atom's shortest bond.", "A label such as Se1 counts that element's sites, in the structure's order.", "The values with spin–orbit coupling rest on a further run, with no atom moved and the spins started along c. All the others leave it out. A small change in an actinide's spin doesn't show that the coupling matters little.", "A partly filled 5f shell has several states in r²SCAN, and a calculation can end in one that is up to 0.1 eV per atom above the lowest, with another gap and another ranking of the magnetic orders.", "The moments on plutonium are the spins alone, without the orbital moment, which opposes the spin and is usually as large or larger. The real moments on plutonium, and their order, may be quite different, or they may vanish. With five 5f electrons plutonium's real moment is about 1 μB at most, and with six it is zero, so a larger spin here doesn't mean a larger real moment.", "r²SCAN puts the filled 5f levels of plutonium too high and the empty ones too low, which can close a gap.", "r²SCAN+rVV10 can give a metal moments that are too large, or that the real one lacks, and can choose the wrong order."], "caution": "Some of these results are doubtful; see the notes after them.", "structure": {"cell": {"a": 8.634, "b": 4.051, "c": 9.316, "beta": 106.87}, "sites": [["K", "2e", 0.2147, 0.25, 0.2454], ["Cu", "2e", 0.0781, 0.25, 0.5897], ["Pu", "2e", 0.6746, 0.25, 0.1554], ["Se", "2e", 0.105, 0.25, 0.8591], ["Se", "2e", 0.7848, 0.25, 0.4685], ["S", "2e", 0.5405, 0.25, 0.8499]], "relaxed_in": "r²SCAN+rVV10", "starting_structure": "a calculated one from the Open Quantum Materials Database"}, "values": {"magnetic_order": "antiferromagnetic", "kind_of_order_is_decided_in_this_method": false, "net_moment_μB_per_formula_unit": 0.0, "site_moments_μB": {"Cu": [0.1, -0.1], "Pu": [4.27, -4.27], "Se1": [0.09, -0.09], "Se2": [0.09, -0.09], "S": [0.11, -0.11]}, "with_spin_orbit": {"sizes_of_spin_moments_μB": {"Pu": 4.09}}, "without_it_on_the_same_k_points": {"sizes_of_spin_moments_μB": {"Pu": 4.27}}, "list_of_orders": [{"order": "the ground state's order (spins opposed in none of the Pu–Pu pairs at 4.06 Å, all at 7.32 Å and none at 7.48 Å)", "energy_meV_per_magnetic_atom": -0.4}, {"order": "parallel spins", "energy_meV_per_magnetic_atom": 0}, {"order": "spins opposed in none of the Pu–Pu pairs at 4.06 Å, all at 7.32 Å and all at 7.48 Å", "energy_meV_per_magnetic_atom": 4.1}, {"order": "spins opposed in none of the Pu–Pu pairs at 4.06 Å, none at 7.32 Å and all at 7.48 Å", "energy_meV_per_magnetic_atom": 4.2}]}, "ground_state": {"method": "r²SCAN+rVV10", "program": "dft", "energy_above_hull_meV_per_atom": 45}, "notes_on_the_results": {"notes": ["By their coarse meshes of k-points, the list's energies can be several meV off.", "The magnetic order is undecided, since the lowest states are too close to rank with confidence. One of them has a net moment of 4.1 μB per formula unit, and the values are for another. Spins are parallel out to 7.02 Å, and opposed in all of the Pu–Pu pairs at 7.32 Å and in none at 7.48 Å. The spins form alternating (1 0 −1) layers, 7.2 Å apart.", "This is the lowest state found from ten collinear starts. The list's distances and energies, per Pu, are from rougher runs with fewer k-points, on the structure relaxed from parallel spins. With the full k-points, and relaxed only where that promised a gain, this state lies 0.3 meV per Pu below parallel spins. Relaxing this order promised next to no gain, so its structure is the one to which the parallel start relaxed. The list leaves out further states, from +7.8 up."]}}